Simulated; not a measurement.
{"formula": "Ba2Mg12Ag7", "space_group": "P-6", "property": "Bader charges", "method": {"name": "r²SCAN, with Bader's analysis of the density", "program": "our DFT code", "known_error": "In our tests on over 100 crystals, our DFT code's and VASP's mean charges of an element differed by 0.01 e in the median, and by about 0.3 e at most, in perchlorates, where our DFT code's match a calculation with all the electrons."}, "notes": ["Sites are numbered by element in the order of the structure's list, and are given only where an element's atoms differ by 0.05 e or more.", "A Bader charge is not an oxidation state: in a salt it's usually smaller, and in an alloy it also counts how the atoms share the space.", "Our own script averages the atoms' charges, and gives any maximum of the density on a bond between two like atoms of a non-metal or metalloid to those atoms.", "Electrons between the atoms, as in an electride, count as an atom's unless the density has a maximum there."], "structure": {"cell": {"a": 10.903, "c": 4.698}, "sites": [["Ba", "1a", 0, 0, 0], ["Ba", "1d", "1/3", "2/3", 0.5], ["Mg", "3j", 0.1452, 0.3857, 0], ["Mg", "3j", 0.3858, 0.1771, 0], ["Mg", "3k", 0.0162, 0.7311, 0.5], ["Mg", "3k", 0.5546, 0.1391, 0.5], ["Ag", "1e", "2/3", "1/3", 0], ["Ag", "3j", 0.0215, 0.5626, 0], ["Ag", "3k", 0.2553, 0.0099, 0.5]], "relaxed_in": "r²SCAN", "starting_structure": "a calculated one from the Alexandria database"}, "values": {"mean_charges_e": {"Ba": 1.14, "Mg": 1.32, "Ag": -2.59}, "charges_of_unlike_sites_e": {"Mg1": 1.26, "Mg2": 1.37, "Mg3": 1.27, "Mg4": 1.39, "Ag1": -2.77, "Ag2": -2.43, "Ag3": -2.7}, "mean_basin_volumes_Å3": {"Ba": 30.0, "Mg": 9.3, "Ag": 44.6}}, "ground_state": {"method": "r²SCAN", "program": "our DFT code", "energy_above_hull_meV_per_atom": 34, "magnetic_order": "none"}, "run_times": {"this_property": ["Our DFT code, r²SCAN single point with Bader charges (21 atoms, 275 k-points): 52 s on 16 vCPUs (Intel Xeon)."]}}